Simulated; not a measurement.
{"formula": "Ni2RuPt", "space_group": "P4/mmm", "property": "electric field gradients and quadrupole couplings", "method": {"name": "r²SCAN", "program": "our DFT code", "known_error": "These runs use's own PAW data, which differ from the ground state's."}, "notes": ["The gradients are for atoms at rest. Vzz is the tensor's principal value of largest size. A coupling is the size of eQVzz/h, for the isotope's tabulated quadrupole moment Q (Stone, IAEA, INDC(NDS)-0833, 2021).", "Spin–orbit coupling is left out, which can move the gradients at and beside Pt. In our tests it moved some heavy elements' by next to nothing, and Bi's in Bi₂Se₃ by over half.", "We haven't compared a gradient at Pt with measurement, so the known error doesn't cover it."], "caution": "Some of these results are doubtful; see the notes after them.", "structure": {"cell": {"a": 2.644, "c": 7.138}, "sites": [["Ni", "2g", 0, 0, 0.2407], ["Ru", "1c", 0.5, 0.5, 0], ["Pt", "1d", 0.5, 0.5, 0.5]], "relaxed_in": "r²SCAN", "starting_structure": "a calculated one from the Alexandria database"}, "values": {"sites": {"Ni": {"Vzz_1e21_V_per_m2": 0.95, "asymmetry": 0.0, "isotope": "61Ni", "quadrupole_coupling_size_MHz": 3.74, "highest_NQR_line_MHz": 1.87}, "Ru": {"Vzz_1e21_V_per_m2": -0.5, "asymmetry": 0.0, "isotope": "101Ru", "quadrupole_coupling_size_MHz": 5.51, "highest_NQR_line_MHz": 1.65}, "Pt": {"Vzz_1e21_V_per_m2": 8.81, "asymmetry": 0.0, "Vzz_axis": "along c"}}}, "ground_state": {"method": "r²SCAN", "program": "our DFT code", "energy_above_hull_meV_per_atom": 105, "magnetic_order": "none"}, "notes_on_the_results": {"notes": ["By Löwdin's projections in our DFT code, Pt's d orbitals hold 9.02 electrons, and dxy + dx²−y² − (dxz + dyz)/2 − dz² is −0.09, with z along the axis of Vzz. These counts move charge from anions to cations, so they compare only between sites with like neighbours, and to about 0.03 electron. A positive imbalance makes Vzz more positive, but uneven p orbitals, which aren't counted, often outweigh it.", "The gradient at Pt is what is left of large parts that cancel.", "The gradient at Ni is less sure than the known error says. In our repeats of gradients over 0.3 × 10²¹ V/m² that passed our other checks, our DFT code's and VASP's sizes differed by over a quarter at 17 of 48 sites of Ni, against 4% of the sites of most other elements.", "At Ni and Ru, a coarser mesh of k-points may change the gradient by up to a quarter, or by 0.04 × 10²¹ V/m² where it is small."]}, "run_times": {"this_property": ["Our DFT code, r²SCAN single point with electric field gradients (4 atoms, 19,404 k-points): 51 s on 4 vCPUs (Intel Xeon).", "Our DFT code, r²SCAN single point with electric field gradients on a coarser k-mesh as a check (4 atoms, 7,744 k-points): 35 s on 4 vCPUs (Intel Xeon).", "Our DFT code, r²SCAN single point (4 atoms, 4,332 k-points): 42 s on 4 vCPUs (Intel Xeon).", "Together these used 8.5 vCPU-minutes."]}}